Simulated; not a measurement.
{"formula": "Ba6RhPd", "space_group": "C2/m", "property": "one free layer's structure and bands, and the energy to peel it off the crystal", "method": {"name": "r²SCAN+rVV10", "program": "dft", "known_error": "In our tests its exfoliation energies lay within the wide scatter of measurements for three crystals and 35% under the one measurement for a fourth, and of gapless layers only graphene has been compared, whose work function it put 0.3 eV too low."}, "notes": ["Those differ slightly, which adds to the error of any difference between the runs, and can by itself fail a check.", "The layer's values leave out spin–orbit coupling.", "The layer was relaxed with about 14 Å of vacuum between its images, keeping its symmetry, and wasn't tested for distortions or unstable vibrations. Its cell is converged to about 0.3% by its stress, with any steps made between relaxations in fixed cells.", "The space group and the ground state are the bulk crystal's, as are the sizes of the errors in the later notes, though their warnings about the method hold for the layer too."], "caution": "Some of these results are doubtful; see the notes after them.", "values": {"exfoliation_energy_meV_per_Å2": 37.9, "exfoliation_energy_meV_per_atom": 269, "layer_band_gap_eV": 0.0, "layer_states_at_fermi_level_per_eV_per_atom": 0.69, "layer_work_function_eV": 2.38, "layer_magnetic_order": "none", "layer_thickness_between_outermost_nuclei_Å": 4.18, "layer_strain_when_freed_percent": {"least": -2.0, "greatest": 1.3}, "layer_spacing_in_the_crystal_Å": 6.76, "shortest_contact_between_layers_Å": 4.62}, "structure": {"free_layer": {"layer_group_in_its_standard_setting": "cmmm", "cell": {"a": 7.662, "b": 7.662, "gamma": 106.08}, "columns": ["element", "x", "y", "height_Å"], "atoms": [["Ba", 0.2428, 0.2428, -2.092], ["Ba", 0.7572, 0.7572, -2.092], ["Ba", 0.2461, 0.7539, 0.0], ["Ba", 0.7539, 0.2461, 0.0], ["Ba", 0.2428, 0.2428, 2.092], ["Ba", 0.7572, 0.7572, 2.092], ["Rh", 0.0, 0.0, 0.0], ["Pd", 0.5, 0.5, 0.0]], "relaxed_in": "r²SCAN+rVV10"}, "bulk_crystal": {"cell": {"a": 7.733, "b": 13.521, "c": 7.723, "beta": 107.87}, "sites": [["Ba", "4i", 0.2482, 0, 0.7585], ["Ba", "8j", 0.2396, 0.1554, 0.246], ["Rh", "2a", 0, 0, 0], ["Pd", "2d", 0, 0.5, 0.5]], "relaxed_in": "r²SCAN+rVV10", "starting_structure": "a calculated one from the Open Quantum Materials Database"}}, "ground_state": {"method": "r²SCAN+rVV10", "program": "dft", "energy_above_hull_meV_per_atom": 7, "magnetic_order": "none"}, "notes_on_the_results": {"notes": ["The shortest contact between the crystal's layers is Ba–Ba, which may be partly a chemical bond, unlike those in the van der Waals crystals of our tests."]}, "run_times": {"this_property": ["r²SCAN+rVV10 single point, 5 runs (8 atoms, 490 k-points): 31 to 42 s each on 16 vCPUs (AMD EPYC), summing to 2.9 min.", "r²SCAN+rVV10 single point, 3 runs (8 atoms, 49 k-points, cell with vacuum): from 25 s to 3.0 min (spin-polarised) on 16 vCPUs (AMD EPYC), summing to 5.7 min.", "r²SCAN+rVV10 single point (8 atoms, 64 k-points, cell with vacuum): 29 s on 4 vCPUs (AMD EPYC).", "r²SCAN+rVV10 relaxation in a fixed cell, 6 runs (8 atoms, 49 k-points, cell with vacuum): from 48 s (2 steps) to 87 s (5 steps) on 16 vCPUs (AMD EPYC), summing to 6.2 min.", "r²SCAN+rVV10 single point with band energies (8 atoms, 64 k-points, bands at 68 k-points, cell with vacuum): 31 s on 16 vCPUs (AMD EPYC).", "Together these used 4.1 vCPU-hours."]}}